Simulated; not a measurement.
{"formula": "MnO2", "space_group": "P4_2/mnm", "property": "magnetic ordering temperature, exchange couplings and magnons", "method": {"name": "r²SCAN linear response, with a classical Monte Carlo", "program": "The DFT code and UppASD 6.0.2"}, "notes": ["These values belong to the calculated collinear order, which may well not be the real one, and another order would have others.", "The spins are turned slightly, with all the electrons free to relax, and the energy is mapped on E = −Σ J e·e over pairs of unit vectors, so a positive J favours parallel spins.", "The response leaves out the U with which the crystal was relaxed.", "The model leaves out anisotropy, which can hold a collinear order against a small gain.", "The Curie–Weiss temperature is much rougher than an ordering temperature, and can have the wrong sign where couplings compete.", "A coupling's neighbours are the number of such pairs that an atom of its first site has, on average.", "With the same couplings, quantum spins S would have mean-field and Curie–Weiss temperatures (S + 1)/S times as large as these classical ones.", "The remaining notes are on the crystal's structure and ground state.", "In our tests on oxides, the gap in r²SCAN with a U missed measured ones by 0.5 eV on average, and was about as often too wide as too narrow.", "r²SCAN+U can choose the wrong magnetic order, or give one to a crystal that really has none."], "caution": "Some of these results are doubtful; see the notes after them.", "structure": {"cell": {"a": 4.387, "c": 2.879}, "sites": [["Mn", "2a", 0, 0, 0], ["O", "4f", 0.3052, 0.3052, 0]], "relaxed_in": "r²SCAN+U (U = 1.7 eV on Mn)", "starting_structure": "a calculated one from the Materials Project"}, "values": {"neel_temperature_K": null, "mean_field_temperature_K": null, "curie_weiss_temperature_K": -196, "model_keeps_the_order": false, "magnon_bandwidth_meV": null, "mean_spins_with_what_they_induce_μB": {"Mn": 2.88}, "chief_couplings": [{"pair": "Mn–Mn", "distance_Å": 2.88, "neighbours": 2, "spins": "parallel", "J_meV": -2.98}, {"pair": "Mn–Mn", "distance_Å": 3.42, "neighbours": 8, "spins": "opposed", "J_meV": -5.05}, {"pair": "Mn–Mn", "distance_Å": 4.39, "neighbours": 4, "spins": "parallel", "J_meV": -0.29}, {"pair": "Mn–Mn", "distance_Å": 5.25, "neighbours": 8, "spins": "parallel", "J_meV": -0.65}, {"pair": "Mn–Mn", "distance_Å": 5.32, "neighbours": 8, "spins": "opposed", "J_meV": 0.64}, {"pair": "Mn–Mn", "distance_Å": 5.76, "neighbours": 2, "spins": "parallel", "J_meV": -0.79}, {"pair": "Mn–Mn", "distance_Å": 6.2, "neighbours": 2, "spins": "parallel", "J_meV": -1.63}, {"pair": "Mn–Mn", "distance_Å": 6.2, "neighbours": 2, "spins": "parallel", "J_meV": 0.38}]}, "measured": ["The measured magnetic order is antiferromagnetic, in a screw-type helix, at low temperature (quoted by Mahajan et al., arXiv:2106.00520, 2021).", "The measured Néel temperature is 92.7 K, by muon spin rotation, on a polycrystal (Okabe et al., arXiv:2401.02109, 2024).", "A real order can be non-collinear, or repeat over a longer distance than any of the few arrangements that are calculated.", "Measured: Curie-Weiss temperature -783 K (β (rutile), single crystal, Curie-Weiss fit above the Néel temperature, magnetic susceptibility)."], "ground_state": {"method": "r²SCAN+U", "program": "dft", "energy_above_hull_meV_per_atom": 0, "magnetic_order": "antiferromagnetic"}, "notes_on_the_results": {"notes": ["In this calculation it is an insulator, with a gap of 0.44 eV. That is judged on a k-mesh, between whose points so narrow a gap may close.", "All of one atom's couplings add up to: Mn +20.6 meV. In such a sum each counts as positive where it favours this order. The model fades them out between 7 and 14 Å, and each sum is of the faded ones, though the chief couplings are given whole. In the model, parallel spins lie 36 meV per spin above this order, with the structure held.", "Cooled in UppASD, the model ends in a spiral or canted state, 5.0 meV per spin below this order. That gain is 32.8% of the cooled state's energy. In that state the Mn–Mn pairs at 3.42 Å that are opposed in this order have a mean cosine of −0.71, and the Mn–Mn pairs at 5.32 Å that are opposed in this order have a mean cosine of +0.71.", "In a classical Monte Carlo (UppASD) the cooled state orders at 78 K, against 118 K in mean field. Since that state isn't the collinear order that was calculated, neither of its temperatures is given as a value. Couplings from small turns may not hold so far from the calculated order, so they suggest only that turning some spins would lower it.", "The response is on a k-mesh of 512 points, with a smearing of 0.05 eV.", "For Cr, Mn, Fe and Ni, r²SCAN's couplings are usually too strong (judging by Alaei et al., arXiv:2504.15764). Classical spins order too low, which partly hides that in the temperature.", "The remaining notes are on the crystal's structure and ground state.", "The crystal's relaxation began in space group Pnnm with 6 atoms in the primitive cell, and ended within 0.03 Å of the higher symmetry of space group P4_2/mnm."]}, "run_times": {"this_property": ["r²SCAN single point (6 atoms, 250 k-points, spin-polarised, light settings): 8 s on 4 vCPUs (AMD EPYC).", "r²SCAN single point with exchange couplings (6 atoms, 512 k-points, spin-polarised): 7.8 min on 4 vCPUs (Intel Xeon).", "UppASD, classical Heisenberg Monte Carlo temperature scan with the model's ground state (2 spins and 420 couplings per cell, supercells of some thousands of spins): 2.7 min on 2 vCPUs (AMD EPYC).", "Together these used 37 vCPU-minutes."]}}